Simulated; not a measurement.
{"formula": "TiPdBi", "space_group": "I4/mmm", "property": "electric field gradients and quadrupole couplings", "method": {"name": "r²SCAN", "program": "our DFT code", "known_error": "In our tests on 74 crystals, none a known magnet or with a U, 83 quadrupole couplings lay typically 10% from the measured ones, but small ones can be far off, and in four salts with nearly degenerate d orbitals Fe's Mössbauer splittings were mostly 1.6 to 3 times too large."}, "notes": ["The gradients are for atoms at rest. Vzz is the tensor's principal value of largest size. A coupling is the size of eQVzz/h, for the isotope's tabulated quadrupole moment Q (Stone, IAEA, INDC(NDS)-0833, 2021, and for Bi arXiv:2503.19488). The gradients are calculated with harder PAW data than usual, which can change the gradients at elements other than Bi by about a tenth.", "Spin–orbit coupling is left out, which can move the gradients at and beside Bi. In our tests it moved some heavy elements' by next to nothing, and Bi's in Bi₂Se₃ by over half.", "The gradient at Pd is what is left of large parts that cancel. In our repeats of gradients over 0.3 × 10²¹ V/m² that passed our other checks, our DFT code's and VASP's sizes differed by over a quarter at 3 of 36 sites of Pd and 12 of 55 of Pt.", "The gradients are those of the magnetic state, whose order, uneven filling of the orbitals or slight distortion can give a site a gradient or an asymmetry that the structure's symmetry forbids. Where it makes a site's atoms differ, the largest is given. An NQR line leaves out the hyperfine field of that order, which would split it.", "The remaining notes are on the crystal's structure and ground state.", "r²SCAN can give a metal moments that are too large, or that the real one lacks, and can choose the wrong order."], "caution": "Some of these results are doubtful; see the notes after them.", "values": {"sites": {"Ti": {"Vzz_1e21_V_per_m2": -3.54, "asymmetry": 0.17, "isotope": "49Ti", "quadrupole_coupling_size_MHz": 21.1, "highest_NQR_line_MHz": 4.51}, "Pd": {"Vzz_1e21_V_per_m2": 1.01, "asymmetry": 0.0, "isotope": "105Pd", "quadrupole_coupling_size_MHz": 16.1, "highest_NQR_line_MHz": 4.83}, "Bi": {"Vzz_1e21_V_per_m2": -31.1, "asymmetry": 0.0, "Vzz_axis": "along c (towards a neighbouring Pd)", "isotope": "209Bi", "quadrupole_coupling_size_MHz": 317, "highest_NQR_line_MHz": 52.9}}}, "structure": {"cell": {"a": 4.149, "c": 14.116}, "sites": [["Ti", "4c", 0, 0.5, 0], ["Pd", "4e", 0, 0, 0.1293], ["Bi", "4e", 0, 0, 0.3416]], "relaxed_in": "r²SCAN", "starting_structure": "a calculated one from the Alexandria database"}, "ground_state": {"method": "r²SCAN", "program": "our DFT code", "energy_above_hull_meV_per_atom": 5, "magnetic_order": "ferromagnetic"}, "notes_on_the_results": {"notes": ["By Löwdin's projections, Bi's p orbital along the axis of Vzz holds 1.26 electrons, and the two across it 1.12 each on average. These counts move charge from anions to cations, so they compare only between sites with like neighbours, and to about 0.03 electron. In our tests an imbalance of under 0.2 electron followed the gradient poorly.", "At Ti and Pd, a coarser mesh of k-points may change the gradient by up to a quarter, or by 0.04 × 10²¹ V/m² where it is small."]}, "run_times": {"this_property": ["Our DFT code, r²SCAN single point with electric field gradients, 2 runs (6 atoms, spin-polarised, 800 eV cutoff): 54 s (1,728 k-points) and 79 s (3,200 k-points) on 16 vCPUs (AMD EPYC).", "Our DFT code, r²SCAN single point (6 atoms, 1,152 k-points, spin-polarised): 55 s on 4 vCPUs (AMD EPYC).", "Together these used 39 vCPU-minutes."]}}